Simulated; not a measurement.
{"formula": "PrAlSi2", "space_group": "P-3m1", "property": "Seebeck coefficient against doping and temperature", "of": {"carriers": "electrons"}, "method": {"name": "Boltzmann equation at a constant relaxation time, on HSE06's bands without spin–orbit coupling, as our own script fitted them to its levels and r²SCAN's", "program": "Our DFT code and BoltzTraP2 26.3.1", "known_error": "In our tests on five undoped semimetals at 300 K, it had the wrong sign in two, and missed the measured coefficients by 8 to 79 μV/K, while it gave another, Fe₂VAl, a false gap of about 1 eV. In later tests with our DFT code on ScAs and WSi₂, whose bands overlap by over 1 eV, it had the right signs, and missed their small coefficients by up to 7 μV/K. Our only test on a doped crystal whose bands overlap by over 0.1 eV in r²SCAN was Cu₃SbSe₄, which is really a semiconductor, and there it missed measured coefficients by up to 370 μV/K. Those tests were with spin–orbit coupling."}, "notes": ["Each mass is that of one parabolic band with as many electrons and the same conductivity or Seebeck coefficient. Those are of the electrons alone, and count the undoped crystal's own among them.", "The values without an axis are for grains of all orientations side by side.", "While one sign of carrier conducts, the coefficient depends on how the relaxation time changes with energy, and not on its length. The second set of values has scattering in proportion to the density of states, which in doped crystals missed measurements by more, nearly always falling short, and sometimes had the wrong sign. Among undoped semimetals it had the measured sign in CoSi, NbP, NbAs, TaAs and ScAs, but on r²SCAN's bands not in Fe₂VAl.", "Doping only moves the Fermi level in the static crystal's bands, which is crude at 10²¹ per cm³. Phonon drag and polarons are left out, and whether the crystal can be so doped or so heated isn't calculated.", "The remaining notes are on the crystal's structure and ground state.", "Pr is calculated as trivalent, with its 4f electrons held in the core, so their moment and levels are left out. Its PAW file is pslibrary's, regenerated with an added f projector that was set by agreement with VASP."], "caution": "Some of these results are doubtful; see the notes after them.", "values": {"seebeck_coefficient_microvolt_per_K": null}, "structure": {"cell": {"a": 4.167, "c": 11.266}, "sites": [["Pr", "2c", 0, 0, 0.1814], ["Al", "2d", "1/3", "2/3", 0.4171], ["Si", "2d", "1/3", "2/3", 0.0051], ["Si", "2d", "1/3", "2/3", 0.6431]], "relaxed_in": "r²SCAN", "starting_structure": "a calculated one from the Materials Project"}, "ground_state": {"method": "r²SCAN", "program": "our DFT code", "energy_above_hull_meV_per_atom": 27, "magnetic_order_without_4f_moments": "none"}, "notes_on_the_results": {"notes": ["The interpolation misses further points by about 38 meV, which is more than our check allows. So the figures are only a guide, and aren't counted as this crystal's values.", "The bands are r²SCAN's, corrected by a fit to HSE06's own levels at 78 k-points. Near the edges the fit misses a point that is left out of it by about 10 meV, on average.", "The bands have an overlap of 2.08 eV, against an overlap of 1.97 eV in r²SCAN. A narrow gap or an overlap can change much with the method, and these results with it. The 4f electrons of Pr are held in the core. That leaves out their moments, which would scatter the carriers, and their levels, which may lie in the gap and trap them.", "Within 0.3 eV of their bottom, the conduction bands have minima at A (one valley) and at a point near k = (0, 0, 0.11) (2 valleys, 0.10 eV higher). Here k is in the reciprocal axes of the conventional cell. Valleys with a barrier of under 15 meV between them count as one.", "These bands leave out spin–orbit coupling, which our DFT code can't give with the PAW files that we made to hold 4f in the core. It would change the coefficient wherever it splits or moves a band's edge. In VASP's r²SCAN, the bands have an overlap of 1.92 eV with it, and an overlap of 1.97 eV without.", "BoltzTraP2 interpolated the bands from 739 k-points that symmetry leaves distinct, and misses further points in and around the overlap by about 38 meV.", "If the real crystal has a gap, even HSE06 may leave it too narrow or closed, since the structure was relaxed without one, which can move the bonds that set it.", "The undoped crystal's own electrons and holes change the coefficient by 10 μV/K or more up to 10²¹ per cm³ at 300 K, up to 10²¹ at 600 K and up to 10²¹ at 900 K, and the second set's often at heavier doping and lower temperature too. Those values hang on the overlap, and on giving electrons and holes the same relaxation time.", "The undoped values hang on the overlap, and the coefficient above all on the assumption that electrons and holes have the same relaxation time. At 300, 600 and 900 K the two sets disagree even in its sign, so the bands alone don't settle it.", "The highest power factor is sought among the dopings of 10¹⁷ to 10²¹ per cm³ that give the coefficient the carriers' own sign, and leave the Fermi level within 0.5 eV of the overlap. At 300 and 900 K it is still rising at one of those limits. At 300, 600 and 900 K its coefficient is under 100 μV/K in size, so the carriers' own conduction of heat would leave a poor thermoelectric."]}, "run_times": {"this_property": ["Our DFT code, r²SCAN single point with band energies, 5 runs (8 atoms, 400 k-points): from 7 s (bands at 20 k-points) to 10 s (bands at 31 k-points) on 4 vCPUs (AMD EPYC), summing to 41 s.", "Our DFT code, r²SCAN single point with band energies, 3 runs (8 atoms, 400 k-points): from 6 s (bands at 195 k-points) to 10 s (bands at 272 k-points) on 16 vCPUs (AMD EPYC), summing to 24 s.", "Gaussian-process model of a hybrid's correction to the bands, 4 runs: 2 to 3 s each on 4 vCPUs (Intel Xeon), summing to 9 s.", "Our DFT code, HSE06 single point with band energies, 3 runs (8 atoms, 50 k-points, light settings): from 80 s (bands at 20 k-points) to 2.0 min (bands at 28 k-points) on 16 vCPUs (AMD EPYC), summing to 5.0 min.", "BoltzTraP2, band interpolation and Boltzmann transport (8 atoms, 15 bands, 739 irreducible k-points): 26 s on 4 vCPUs (Intel Xeon).", "BoltzTraP2, band interpolation and search for valleys (8 atoms, 15 bands, 739 irreducible k-points): 19 s on 4 vCPUs (Intel Xeon).", "Together these used 93 vCPU-minutes."]}}